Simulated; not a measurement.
{"formula": "ZnCo2O4", "space_group": "Fd-3m", "property": "a first look at the phonon spectrum and its stability", "method": {"name": "harmonic phonons in a learned potential, starting from the crystal as relaxed in r²SCAN+U (U = 2.3 eV on Co)", "program": "the learned potential PET-OMAD", "settings": {"potential": "PET-OMAD"}, "run_in": "PET-OMAD", "by_quantity": ["standard entropy: PET-OMAD, harmonic, on a structure that the potential relaxed and DFT didn't, at 298 K", "heat capacity: PET-OMAD, harmonic, at constant volume, on a structure that the potential relaxed and DFT didn't, at 298 K", "highest phonon at Γ without LO–TO splitting: PET-OMAD, harmonic, on a structure that the potential relaxed and DFT didn't"], "in_general": "The potential, and not DFT, relaxes the crystal. Force constants come from moving each atom in a supercell. A potential has no electric fields or spins, so the LO–TO splitting is missing. In PET-MAD, 14 of 217 non-magnetic crystals known at room temperature have imaginary modes, and nine in ten of the stable ones' entropies lie within 8% of measured ones (CRC Handbook; Robie and Hemingway, 1995). The potential gives the forces, and no DFT is run. Our own scripts relax the crystal, and find the force constants and frequencies at the calculated wavevectors. phonopy interpolates, and the scripts sum over its modes."}, "notes": ["Dispersion: every mode's frequency in cm⁻¹ along three lines from Γ, in the reciprocal axes of the conventional cell, up to the wave that doubles the primitive cell. A point with * is interpolated."], "values": {"has_no_imaginary_phonon_by_a_learned_potential": true, "lowest_optical_phonon_at_Γ_(negative_if_imaginary)_by_a_learned_potential_in_cm⁻¹": 180, "highest_phonon_at_Γ_without_the_LO_shift_by_a_learned_potential_in_cm⁻¹": 704, "lowest_phonon_among_the_waves_that_double_the_cell_(negative_if_imaginary)_by_a_learned_potential_in_cm⁻¹": 111, "most_imaginary_phonon_(negative_or_0_if_there_is_none)_by_a_learned_potential_in_cm⁻¹": 0, "top_of_the_phonon_spectrum_by_a_learned_potential_in_cm⁻¹": 704, "mean_phonon_frequency_by_a_learned_potential_in_cm⁻¹": 423, "ratio_of_the_lowest_phonon_gap's_upper_edge_to_its_lower_(1_if_there_is_no_gap)_by_a_learned_potential": 1.02, "zero-point_energy_by_a_learned_potential_in_meV_per_atom": 78.7, "vibrational_entropy_at_298_K_by_a_learned_potential_in_J/(K·mol_of_atoms)": 14.3, "harmonic_heat_capacity_at_298_K_by_a_learned_potential_in_J/(K·mol_of_atoms)": 17.5}, "structure": {"origin_choice": 2, "cell": {"a": 8.068}, "sites": [["Zn", "8a", 0.125, 0.125, 0.125], ["Co", "16d", 0.5, 0.5, 0.5], ["O", "32e", 0.2638, 0.2638, 0.2638]], "relaxed_in": "r²SCAN+U (U = 2.3 eV on Co)", "starting_structure": "a calculated one from the Materials Project"}, "notes_on_the_results": {"notes": ["Harmonic phonons in the learned potential PET-OMAD, which learned PBEsol, from moving each atom in a supercell at least 11 Å across. The potential itself relaxed the crystal, to 9.27 Å³ per atom, and every value here is for that structure, which DFT didn't relax. The potential has no electric fields, so a polar insulator's LO–TO splitting is missing, and the top of its spectrum may be too low.", "Stability: no mode is imaginary at the wavevectors that were calculated, and the interpolation finds none between them, though it can miss a weak instability to a uniform strain.", "At Γ the optical modes are at 180 (×3), 201 (×3), 230 (×3), 372 (×2), 388 (×3), 432 (×3), 473 (×2), 477, 506 (×3), 524 (×3), 530 (×2), 575 (×3), 611 (×3), 628 (×3), 679 and 704 cm⁻¹. No mode elsewhere is higher.", "On the zone's boundary, where a wave doubles the cell, the lowest mode at each point is 111 cm⁻¹ at L and 144 cm⁻¹ at X. The softest has 47% of its kinetic energy on Co, 28% on Zn and 26% on O, and moves the atoms mostly across the wavevector.", "Branches, with each element's share of their kinetic energy: 34 from 0 to 580 cm⁻¹ (49% O, 34% Co, 17% Zn); 8 from 589 to 704 cm⁻¹ (94% O). The gap between them is 9 cm⁻¹ wide, and the frequency of its upper edge is 1.02 times that of its lower edge.", "The mean frequency is 423 cm⁻¹. By element it is 197 for Zn, 347 for Co and 517 for O. At 298 K the root-mean-square displacement along one axis is 0.066 Å for Zn, 0.051 Å for Co and 0.064 Å for O.", "The zero-point energy is 78.7 meV per atom, and the vibrational free energy, with it, is 61 meV per atom at 298 K, −8 at 600 K and −153 at 1000 K. At 298 K the entropy is 14.3 and the heat capacity at constant volume 17.5 J/(K·mol of atoms), which is 70% of 3R. These leave out anharmonicity, thermal expansion and any part of the electrons or spins.", "Along (ζ, 0, 0), ζ = 0: 0 (×3), 180 (×3), 201 (×3), 230 (×3), 372 (×2), 388 (×3), 432 (×3), 473 (×2), 477, 506 (×3), 524 (×3), 530 (×2), 575 (×3), 611 (×3), 628 (×3), 679, 704; ζ = 1/2*: 86 (×2), 141, 164 (×2), 182, 206, 208 (×2), 237 (×2), 250, 342, 347 (×2), 350, 389, 439, 457, 459 (×2), 479, 486, 514, 519, 519, 520 (×2), 527 (×2), 544, 569 (×2), 578, 605 (×2), 623 (×2), 625, 632, 670, 697; ζ = 1: 144 (×2), 151 (×2), 190 (×2), 192 (×2), 273 (×2), 280 (×2), 290 (×2), 295 (×2), 401 (×2), 484 (×2), 495 (×2), 503 (×2), 506 (×2), 507 (×2), 554 (×2), 559 (×2), 570 (×2), 589 (×2), 618 (×2), 642 (×2), 668 (×2).", "Along (ζ, ζ, 0), ζ = 0: as above; ζ = 1/2*: 101, 121, 156, 158, 176, 189, 198, 219, 222, 230, 236, 278, 281, 341, 355, 355, 362, 423, 466, 471, 477, 487, 490, 506, 508, 514, 518, 526, 538, 543, 550, 564, 567, 578, 602, 607, 610, 613, 629, 649, 668, 689; ζ = 1: 144 (×2), 151 (×2), 190 (×2), 192 (×2), 273 (×2), 280 (×2), 290 (×2), 295 (×2), 401 (×2), 484 (×2), 495 (×2), 503 (×2), 506 (×2), 507 (×2), 554 (×2), 559 (×2), 570 (×2), 589 (×2), 618 (×2), 642 (×2), 668 (×2).", "Along (ζ, ζ, ζ), ζ = 0: as above; ζ = 1/4*: 64 (×2), 134, 168 (×2), 176, 205 (×2), 219, 219, 243 (×2), 342 (×2), 360, 381 (×2), 447, 453, 453 (×2), 480 (×2), 511 (×2), 514, 525 (×2), 530 (×2), 534, 570 (×2), 580, 611 (×2), 617, 621 (×2), 637, 673, 700; ζ = 1/2: 111 (×2), 144 (×2), 174, 203, 204 (×2), 208, 253, 270 (×2), 302 (×2), 303, 380 (×2), 439, 467 (×2), 469, 492 (×2), 497, 508 (×2), 528 (×2), 532 (×2), 564 (×2), 566, 571, 611 (×2), 612 (×2), 619, 646, 679, 688."]}, "run_times": {"this_calculation": ["The learned potential PET-OMAD, relaxation, and finite-displacement phonons in a supercell (112 atoms, 84 displacements): 78 s on 4 vCPUs (AMD EPYC).", "phonopy, phonon spectrum and thermal properties from given force constants (14 atoms): 3 s on 4 vCPUs (AMD EPYC).", "phonopy, phonon dispersion from given force constants (14 atoms): 3 s on 4 vCPUs (AMD EPYC).", "Together these used 5.6 vCPU-minutes."]}}